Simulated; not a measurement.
{"formula": "Yb3BiRu4O14", "space_group": "R-3m", "property": "Bader charges", "method": {"name": "r²SCAN, with Bader's analysis of the density", "program": "our DFT code", "known_error": "In our tests on over 100 crystals, our DFT code's and VASP's mean charges of an element differed by 0.01 e in the median, and by about 0.3 e at most, in perchlorates, where our DFT code's match a calculation with all the electrons."}, "notes": ["Sites are numbered by element in the order of the structure's list, and are given only where an element's atoms differ by 0.05 e or more.", "A Bader charge is not an oxidation state: in a salt it's usually smaller, and in an alloy it also counts how the atoms share the space.", "Our own script averages the atoms' charges, and gives any maximum of the density on a bond between two like atoms of a non-metal or metalloid to those atoms.", "The values leave out spin–orbit coupling.", "The remaining notes are on the crystal's structure and ground state.", "r²SCAN binds trivalent Yb too weakly, by about 0.6 eV for each Yb atom beyond its usual error, and divalent YbCl₂ by 0.4, in our tests against measurement. It also puts Yb's filled 4f levels too high, which narrows the gap of a compound of divalent Yb or closes it.", "The magnetic orders were compared without spin–orbit coupling, which is strong on Ru, and can change which is lowest.", "r²SCAN can give a metal moments that are too large, or that the real one lacks, and can choose the wrong order."], "caution": "Some of these results are doubtful; see the notes after them.", "structure": {"cell": {"a": 7.204, "c": 17.48}, "sites": [["Yb", "9d", 0.5, 0, 0.5], ["Bi", "3a", 0, 0, 0], ["Ru", "3b", 0, 0, 0.5], ["Ru", "9e", 0.5, 0, 0], ["O", "6c", 0, 0, 0.1297], ["O", "18h", 0.1375, 0.8625, 0.6943], ["O", "18h", 0.1398, 0.8602, 0.4447]], "relaxed_in": "r²SCAN", "starting_structure": "a guess, made by putting other elements into another crystal's structure, and relaxing or resizing it with learned potentials"}, "values": {"mean_charges_e": null}, "ground_state": {"method": "r²SCAN", "program": "our DFT code", "energy_above_hull_meV_per_atom": 3, "magnetic_order": "ferrimagnetic", "kind_of_order_is_decided_in_this_method": false}, "notes_on_the_results": {"notes": ["A run for this analysis departs from the ground state's: a moment differs by 2.35 μB. So one of the two isn't converged, or they are in different states. For that reason its figures, which follow, don't count as the crystal's values.", "Bader charges, in e, as each element's mean: Yb +2.10, Bi +2.01, Ru +1.93 and O −1.14.", "Where an element's atoms differ, their charges by site are: O1 −1.37, O2 −1.09 and O3 −1.12.", "The atoms' regions have mean volumes, in Å³, of: Yb 12.4, Bi 16.1, Ru 10.8 and O 11.8.", "The remaining notes are on the crystal's structure and ground state.", "The magnetic order is undecided, since the lowest states are too close to rank with confidence.", "In its magnetic order, a distortion shifts atoms by up to 0.03 Å, which is averaged out in the structure that is given.", "With an open 4f shell on Yb, the crystal may really have a gap: in our tests r²SCAN left none in NaYbS₂, to which HSE06 gave 2.2 eV."]}, "run_times": {"this_property": ["Our DFT code, r²SCAN single point with Bader charges, with its SCF unconverged (22 atoms, 432 k-points, spin-polarised): 11 min on 16 vCPUs (Intel Xeon).", "Our DFT code, r²SCAN single point with Bader charges (22 atoms, 432 k-points, spin-polarised): 16 min on 32 vCPUs (Intel Xeon).", "Together these used 11 vCPU-hours."]}}